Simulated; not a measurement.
{"formula": "CsKWS4", "space_group": "P2_1/m", "property": "relaxed structure and formation energy", "method": {"name": "r²SCAN+rVV10", "program": "dft"}, "notes": ["A learned potential took the relaxation's first steps, and DFT finished it. No distortion of lower symmetry was looked for, except any that an order of spins or orbitals brings, so the crystal may be unstable against one.", "The values with spin–orbit coupling rest on a further run, with no atom moved. All the others leave it out.", "The hull is built from a list of measured and predicted phases of these elements, in the same method. Most of those were relaxed by a learned potential and then loosely by DFT, which in a few left the potential's cell as it was.", "In our tests the cohesive energies of 22 transition metals missed by 0.4 eV per atom on average, and a compound carries its elements' errors in proportion.", "A label such as S1 counts that element's sites, in the structure's order.", "The formation energy is relative to bcc Cs, bcc K, bcc W and orthorhombic S₈.", "Our list of phases has no other structure of this formula, so none was compared.", "The gap in r²SCAN+rVV10 is typically 20 to 30% too narrow, by our tests."], "structure": {"cell": {"a": 6.488, "b": 6.996, "c": 9.776, "beta": 107.14}, "sites": [["Cs", "2e", 0.2289, 0.25, 0.1079], ["K", "2e", 0.8065, 0.25, 0.5075], ["W", "2e", 0.3827, 0.25, 0.7179], ["S", "2e", 0.3022, 0.25, 0.482], ["S", "2e", 0.733, 0.25, 0.8159], ["S", "4f", 0.2426, -0.0032, 0.7867]], "relaxed_in": "r²SCAN+rVV10", "before_relaxation": {"source": "a calculated one from the Alexandria database", "space_group": "P2_1/m", "cell": {"a": 6.777, "b": 7.178, "c": 10.115, "beta": 108.25}, "sites": [["Cs", "2e", 0.2499, 0.25, 0.1012], ["K", "2e", 0.8086, 0.25, 0.5136], ["W", "2e", 0.3865, 0.25, 0.7113], ["S", "2e", 0.3083, 0.25, 0.4815], ["S", "2e", 0.727, 0.25, 0.8127], ["S", "4f", 0.2487, 0.0017, 0.7761]]}}, "values": {"formation_energy_eV_per_atom": -1.18, "energy_above_hull_meV_per_atom": 0, "cohesive_energy_eV_per_atom": 4.38, "band_gap_eV": 2.31, "gap_is_direct": false, "least_direct_gap_eV": 2.32, "density_g_per_cm3": 3.79, "volume_Å3_per_atom": 30.29, "magnetic_order": "none", "formation_energy_with_spin_orbit_eV_per_atom": -1.172, "band_gap_with_spin_orbit_eV": 2.29, "least_direct_gap_with_spin_orbit_eV": 2.3, "dimensions_of_bonding": 3, "is_polar": false, "nearest_neighbours_Å": {"W–S": 2.19, "K–S": 3.19, "Cs–S": 3.55}, "neighbours": {"Cs": "10 S at 3.55 to 3.91 Å", "K": "9 S at 3.19 to 3.75 Å and 1 W at 3.70 Å", "W": "4 S (3 at 2.19 and 1 at 2.21 Å) [WS₄ tetrahedron]", "S1": "1 W at 2.21 Å, 4 K (1 at 3.21, 1 at 3.30 and 2 at 3.58 Å) and 1 Cs at 3.55 Å", "S2": "1 W at 2.19 Å, 1 K at 3.19 Å and 3 Cs (2 at 3.57 and 1 at 3.62 Å)", "S3": "1 W at 2.19 Å, 2 K at 3.29 and 3.75 Å and 3 Cs (1 at 3.63, 1 at 3.70 and 1 at 3.91 Å)"}, "lowest_mixture_of_other_formulas": [{"formula": "Cs2WS4", "space_group": "Pnma", "share_of_atoms": 0.5, "formation_energy_eV_per_atom": -1.219, "structure_is_from": "the Materials Project"}, {"formula": "K2WS4", "space_group": "Pnma", "share_of_atoms": 0.5, "formation_energy_eV_per_atom": -1.136, "structure_is_from": "the Materials Project"}], "energy_above_that_mixture_meV_per_atom": -2}, "notes_on_the_results": {"notes": ["No moments survive from a start with parallel spins.", "The band gap is indirect, from the zone-boundary point k = (0.5, 0, −0.5) to the zone-boundary point k = (0.5, 0, 0). The least direct gap lies at the zone-boundary point k = (0.5, 0, 0). Here k is in the reciprocal axes of the conventional cell."], "on_the_method": {"known_error": "On compounds with a large volume per atom in our tests, it missed measured formation enthalpies by 0.06 eV per atom and volumes by 1.7% on average. Its competing phases and elements may have used any of our builds. Put on one zero, their energies agreed within 0.13 meV per atom in nine of ten, but about one magnetic run in fifty ended in another state."}}, "run_times": {"relaxation_and_ground_state": ["The learned potential PET-MAD, first guess at the structure, which DFT may not use (14 atoms): 14 s on 4 vCPUs (Intel Xeon).", "r²SCAN+rVV10 single point, 2 runs (14 atoms): 16 s (18 k-points) and 33 s (24 k-points, spin-polarised) on 4 vCPUs (Intel Xeon).", "r²SCAN+rVV10 single point (14 atoms, 90 k-points): 6 s on 16 vCPUs (AMD EPYC).", "r²SCAN+rVV10 relaxation (14 atoms, 24 k-points, 6 steps): 7 s on 16 vCPUs (AMD EPYC).", "r²SCAN+rVV10 single point with band energies, 3 runs (14 atoms, 24 k-points): from 5 s (bands at 20 k-points) to 18 s (bands at 34 k-points) on 16 vCPUs, summing to 31 s.", "r²SCAN+rVV10+SOC single point with band energies (14 atoms, 18 k-points, bands at 13 k-points): 9 s on 16 vCPUs (AMD EPYC).", "Together these used 18 vCPU-minutes."]}}